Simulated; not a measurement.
{"formula": "Zr2CoAg", "space_group": "P4/mmm", "property": "optical response and colour of a metal", "method": {"name": "r²SCAN", "program": "dft", "known_error": "In our tests on 21 metals, its reflectance near 633 nm missed the measured one by 4 percentage points in the median, but by 19 to 28 in copper, TiN and AuAl₂, and in an earlier test by 38 in VN."}, "notes": ["The spectrum is that of independent particles, without local fields or spin–orbit coupling. The free electrons' damping isn't calculated, but taken as 0.1 eV. The transitions between bands are smeared by 0.1 eV, and their lifetimes, which would smooth peaks and dips, are left out.", "A reflectance is a flat surface's at normal incidence, and the colour is that of its mirror reflection in daylight. They and ε are means over polarisations. The film is free-standing and has that mean ε, and the sunlight is AM1.5G. The sphere is far smaller than the wavelength, and a value for a range is a mean over photon energy. The dip is the lowest clear local minimum from 390 to 750 nm, and its place is only rough.", "r²SCAN puts the filled d bands of Ag too high, so any transitions from them begin too low, in a true metal by some tenths of an eV. These are the figures of the magnetic order that is given, and can change much with that order. The plasma energy and colour can be far off if the moments are false.", "The lowest plasmon is taken as the first energy at which ε₁ rises through zero with an ε₂ under 2, or under 5 if that zero is sharp. The strongest peak of energy loss can lie far higher. Over 8 eV ε₁ often grazes zero, so the plasmon can be many eV wide, and another zero could have counted. Its energy hasn't been tested against measurement.", "The remaining notes are on the crystal's structure and ground state.", "r²SCAN puts the magnetic metals Cr, Fe and Co too low in energy beside many of their compounds, so one that has been made can seem unstable, most of all where that element is among its competing phases.", "r²SCAN can give a metal moments that are too large, or that the real one lacks, and can choose the wrong order."], "caution": "The crystal's structure or ground state is in some doubt; see the notes after the results.", "structure": {"cell": {"a": 3.175, "c": 7.262}, "sites": [["Zr", "2g", 0, 0, 0.2224], ["Co", "1c", 0.5, 0.5, 0], ["Ag", "1d", 0.5, 0.5, 0.5]], "relaxed_in": "r²SCAN", "starting_structure": "a calculated one from the Alexandria database"}, "values": {"unscreened_plasma_energy_of_free_electrons_eV": 3.94, "least_unscreened_plasma_energy_over_polarisations_eV": 2.33, "polarisation_of_plasmon_and_onset": "across c", "lowest_plasmon_eV": 13.08, "interband_onset_eV": null, "reflectance_percent": {"450 nm": 39, "550 nm": 48, "633 nm": 51, "650 nm": 52}, "permittivity_at_633_nm": {"ε1": -1.8, "ε2": 15}, "dip_in_reflectance": {"wavelength_nm": 440, "reflectance_percent": 39}, "interband_ε2": {"0.5 eV": 98, "0.75 eV": 70, "1 eV": 41, "1.25 eV": 22, "1.5 eV": 17, "2 eV": 15, "3 eV": 13, "5 eV": 8.1}, "plasmonic_quality_−ε1/ε2_at_633_nm": 0.12, "colour_CIELAB": {"L*": 75, "a*": -1, "b*": 8, "C*": 8}, "sunlight_absorbed_by_an_opaque_piece_percent": 40, "daylight_through_a_10_nm_film_percent": 31, "width_of_hyperbolic_range_eV": 0.0, "absorption_of_a_small_sphere_in_water_um2_per_um3": {"400 to 700 nm": 18, "700 to 1350 nm": 6.2}, "mean_interband_ε2_from_800_to_2500_nm": 45}, "ground_state": {"method": "r²SCAN", "program": "dft", "energy_above_hull_meV_per_atom": 80, "magnetic_order": "antiferromagnetic", "kind_of_order_is_decided_in_this_method": false}, "notes_on_the_results": {"notes": ["The free electrons' plasma energy is 3.94 eV (4.5 across c and 2.3 along c). The plasmon is given for light polarised across c, where the crystal conducts best. That polarisation's ε₁ first rises through zero at 2.58 eV, but with an ε₂ of 10 that is too damped to count as a plasmon. The lowest zero that is sharp, or has little loss, is the plasmon at 13.08 eV.", "Up to 8 eV, the mean ε₂ of the transitions between bands has a local peak of 15 at 3.2 eV. For light polarised across c, the ε₂ of the transitions between bands is already over 1 at 0.3 eV, the lowest energy that is looked at, so no onset is given. A clear window, in which it stays under 1 just above the plasmon, is looked for only where the plasmon lies under 5 eV.", "At 633 nm, depending on the polarisation, it reflects 50% across c and 54% along c, a contrast of 4 points.", "Between 0.5 and 5 eV, a small sphere of it in water absorbs with its most prominent peak at 2.64 eV, where its cross-section for each volume is 23 μm² per μm³ and ε is 1.2 + 9.4i for the polarisation that absorbs most. By 5 eV that cross-section has risen further, to 60. The sphere's plasmon needs ε₁ near −3.5 and a small ε₂.", "From 4.85 eV to 5.50 eV, ε₁ is negative for one polarisation and positive for another, and that is the widest of several such stretches. But to count as hyperbolic it has to be larger in size than ε₂ in both, and no such range is 0.05 eV wide. Within that stretch it comes nearest at 5.08 eV, where ε is −2.1 + 8.5i across c and 0.52 + 7.8i along c.", "The remaining notes are on the crystal's structure and ground state.", "The crystal's relaxation began in space group P2/m with 4 atoms in the primitive cell, and ended within 0.03 Å of the higher symmetry of space group P4/mmm.", "The magnetic order is undecided, since the lowest states are too close to rank with confidence."]}, "run_times": {"this_property": ["r²SCAN single point with independent-particle optics (8 atoms, 1,440 k-points, 720-point k-mesh for the optics, 135 bands, k·p interpolation between the k-points, spin-polarised): 93 s on 16 vCPUs (AMD EPYC)."]}}